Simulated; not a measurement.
{"formula": "Hf3Ir5B2", "space_group": "P4/mbm", "property": "plasma frequency and Fermi velocity", "method": {"name": "r²SCAN", "program": "The DFT code and BoltzTraP2 26.3.1", "known_error": "In our tests on 28 metals, its plasma frequencies missed the measured ones by 13% in the median and were mostly too high, most of all in the magnets Fe and FeSn, at 1.7 and 2.6 times the measured."}, "notes": ["BoltzTraP2 interpolated the bands from 200 irreducible k-points. The sums over the Fermi surface are at 300 K, without spin–orbit coupling. The plasma frequency is Drude's, unscreened. All electrons are taken to have one mean free path λ, which isn't calculated. Correlations that make electrons heavier are left out."], "caution": "Some of these results are doubtful; see the notes after them.", "values": {"plasma_frequency_eV": 4.92, "rms_fermi_velocity_1e5_m_per_s": 7.61, "resistivity_times_mean_free_path_1e-16_ohm_m2": 16.1, "lowest_plasma_frequency_eV": 0.88, "highest_plasma_frequency_eV": 8.42, "resistivity_times_mean_free_path_along_best_axis_1e-16_ohm_m2": 5.56, "resistivity_times_mean_free_path_along_worst_axis_1e-16_ohm_m2": 302}, "structure": {"cell": {"a": 9.236, "c": 3.376}, "sites": [["Hf", "2a", 0, 0, 0], ["Hf", "4g", 0.1761, 0.6761, 0], ["Ir", "2c", 0, 0.5, 0.5], ["Ir", "8j", 0.0727, 0.2202, 0.5], ["B", "4g", 0.3812, 0.8812, 0]], "relaxed_in": "r²SCAN", "starting_structure": "a measured one from the Crystallography Open Database"}, "ground_state": {"method": "r²SCAN", "program": "dft", "energy_above_hull_meV_per_atom": 83, "magnetic_order": "none"}, "notes_on_the_results": {"notes": ["The plasma frequency is 0.88 eV in the ab plane and 8.42 along c, with a root mean square of 4.92. On their own k-mesh, these sums have 0.23 states per eV and atom at the Fermi level.", "The resistivity times λ is 302 × 10⁻¹⁶ Ω m² in the ab plane and 5.56 along c, with a harmonic mean of 16.1.", "Its free electrons move almost only along one direction. Such a metal often opens a gap by a Peierls distortion, which needs a larger cell or less symmetry than the relaxation allows."]}, "run_times": {"this_property": ["r²SCAN single point with band energies, 5 runs (20 atoms, 144 k-points): from 14 s (bands at 40 k-points) to 47 s (bands at 320 k-points) on 16 vCPUs (AMD EPYC), summing to 2.5 min.", "BoltzTraP2, band interpolation and Boltzmann transport, 3 runs (20 atoms, 10 bands): from 3 s (90 irreducible k-points) to 4 s (40 irreducible k-points) on 4 vCPUs (AMD EPYC), summing to 10 s.", "Together these used 41 vCPU-minutes."]}}